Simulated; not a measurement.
{"property": "formation energy and charge levels of a defect in a 2D semiconductor or insulator", "host": "monolayer InSe (GaSe type)", "formula": "InSe", "defect": "Ag on a site of In", "symbol": "Ag_In", "series": ["Atoms on a site of In, in monolayer InSe, with what is put in changing", "Monolayers with Ag on the site of a cation, with the host changing"], "method": "Plane-wave PAW DFT in our DFT code, on a free-standing monolayer that repeats only in its plane, with no symmetry and no vibrations. r²SCAN+rVV10 made 78 rough relaxations in a cell of 36 sites at one k-point, from different sites, remade bonds, random moves and net spins, and from the lowest neutral shapes among 120 relaxations in the learned potential PET-MAD and in another. r²SCAN+rVV10 relaxed the lowest few at each charge in the main cell of 144 sites at Γ, and HSE06, which has no dispersion here, relaxed the lowest few of those, and each charge's shape at the next. r²SCAN+rVV10 also tried HSE06's lowest. rev-vdW-DF2 relaxed only r²SCAN+rVV10's lowest, or failing that HSE06's. Each of these three functionals has its own lattice, which is held. Forces were brought under 0.025 eV/Å. The charges from −2 to +2 were tried. The screened hybrid is a single point on HSE06's structure. It is r²SCAN with a share of exact exchange that follows the sheet's calculated screening, from 14% at short range to 100% at long range. Spin–orbit coupling is only in the values that name it, which are single points with any moment along the normal. Each listed charge's lowest state in the main cell was tested by our DFT code's search for lower electronic states. A charged cell is corrected to a lone defect by our own form of the dielectric-slab correction (after Komsa and others, Phys. Rev. X 4, 031044), with r²SCAN+rVV10's static polarisabilities and the far atoms' potentials.", "lab_check_and_known_error": "This kind missed its lab check for levels, sites and ionisation energies, and passed it for the type of doping. The levels were measured by tunnelling in Mo and W dichalcogenides on substrates, while these sheets are free, and are themselves uncertain by 0.1 to 0.35 eV. With spin–orbit shifts added, HSE06's one-electron levels missed 21 measured depths by 0.30 eV on average (14% of the gap, against a mark of 10%), mostly by being shallower, and ordered 87% of clearly different pairs rightly. Its charge transition levels missed 12 by 0.29 eV (15%), the screened hybrid's by 0.27 (14%), and both ordered only 55% rightly. HSE06 had the measured type of doping in 24 of 26 cases, and the site, shape or spin in 10 of 14, some of them measured on thicker crystals, and two hosts' ionisation energies missed by 3% on average. Before doubtful measurements were set aside those were 25 of 29, 10 of 15 and, for three hosts, 6%. No formation energy was checked against a measurement. In r²SCAN+rVV10, and mostly in Mo and W dichalcogenides, a cell about twice as large moved formation energies and levels by 0.02 eV on average (under 1% of the mean energy or gap), though a shallow carrier's can move by 0.2. In that functional VASP repeated 49 formation energies to 0.02 eV on average (0.7% of their mean size), and 99 levels to under 0.01 eV (0.3% of the gap). In 59 cases from across this kind, a search with three times the starts found an HSE06 state that was over 0.1 eV lower (4% of a typical gap) at 10 of 195 charges, by up to 0.85 eV, though at none in a Mo or W dichalcogenide.", "definitions": "A defect counts as named while its guests stay near their sites and no other atom leaves its own by most of a bond. Other defects of the same atoms, such as swaps, weren't searched in full. Charge transition levels are thermodynamic, between the lowest shapes and spins found at each charge, and include the weakly screened energy of charging a sheet in vacuum. Of the band gaps, only the screened hybrid's and G₀W₀'s have that energy too, so a level just beyond another method's edge (a negative depth) can be inside a free sheet's gap. The screened hybrid's depths can be a few tenths of an eV too large, as its gap is mostly wider than G₀W₀'s and lacks spin–orbit coupling. A substrate or a dielectric would narrow the gap, and make donors and acceptors shallower. A carrier spreads over the cell if its mean weight on the outer half of the atoms is over 60% of that on all. A charge that is only such a carrier isn't counted, and a method that doesn't hold a charge has no value for its levels. A defect that is positive at mid-gap acts as a donor, and one that is negative as an acceptor, while a neutral one may still be a deep trap. There two charges are given where a level lies within 0.1 eV, and a neutral defect's spread carrier counts as given up. The screening length is 2π times the in-plane polarisability. One-electron levels are Kohn–Sham eigenvalues above that method's valence band, aligned by the far atoms with no charge correction. They're among the ten bands on either side of the last filled one, less those that spread over the cell. Without spin or spin–orbit coupling each holds two electrons. HSE06's solid reservoirs have r²SCAN+rVV10's cells, which are scaled to its own minimum unless they hold layers, chains or molecules. In a limit that is rich in one of the host's elements, the monolayer sets the other's, and no further compound is considered. A method in which the monolayer is unstable against its elements has no such limits. Heights count from the bent sheet, and nearest atoms are in Å from the defect's middle, with z along the normal. Moments are Hirshfeld's. A small v is a vacancy.", "notes": ["Ag_In(+2) bends or strains the whole cell, so its energy depends on the cell's size.", "In the screened hybrid the charge +2 isn't listed as stable, since it's the lowest only at Fermi levels where the perfect sheet itself traps carriers, or within 0.05 eV of those.", "In the screened hybrid the charge +1 is stable over less than 0.15 eV, which is within the method's error.", "In HSE06 the charge -2 is stable over less than 0.15 eV, which is within the method's error."], "host_values": {"lattice_constants_Å": {"HSE06": [4.039], "r²SCAN+rVV10": [4.007], "rev-vdW-DF2": [4.049]}, "bonds_in_HSE06_Å": {"In–Se": [2.65], "In–In": [2.8]}, "band_gap_eV": {"HSE06": 2.27, "screened hybrid": 3.18, "r²SCAN+rVV10": 2.07, "rev-vdW-DF2": 1.46, "r²SCAN+rVV10 with spin–orbit coupling": 2.05, "G₀W₀ from r²SCAN, on HSE06's structure": 3.02}, "valence_band_from_the_vacuum_eV": {"HSE06": -6.43, "screened hybrid": -6.95, "r²SCAN+rVV10": -6.27, "rev-vdW-DF2": -6.16, "r²SCAN+rVV10 with spin–orbit coupling": -6.24}, "static_screening_length_in_r²SCAN+rVV10_Å": 40.1, "carriers_trapped_by_the_perfect_sheet": {"about": "In the same cells and methods, the sheet with no defect was searched for a pair of holes or of electrons that traps itself, from joined atoms and broken bonds, and in HSE06 for a single carrier, from a few distortions. A positive depth means that they are lower trapped than in the band, and a negative one that the state is metastable. No barrier to trapping was calculated, and none of this was checked against a measurement.", "states": [{"carriers": "a hole", "structure_in_HSE06": "No bond is made or broken. The largest moment is 0.09 μB, on Se.", "transition": "(+1/0)", "above_the_valence_band_eV": {"HSE06": -0.24, "screened hybrid": 0.2}}, {"carriers": "two holes", "structure_in_HSE06": "One In lies 1.09 Å outwards from a site of In, with 3 Se at 2.52 Å. One In lies 1.09 Å outwards from a site of In, with 3 Se at 2.52 Å. Those two sites are 2.80 Å apart, one above the other.", "transition": "(+2/0)", "above_the_valence_band_eV": {"HSE06": -0.41, "screened hybrid": -0.05, "r²SCAN+rVV10": -0.74}}]}, "formation_energy_eV_per_formula_unit": {"HSE06": -1.29, "r²SCAN+rVV10": -1.2, "rev-vdW-DF2": -0.89}}, "formation_energy_when_neutral_eV": {"from fcc Ag and solid In (I4/mmm)": {"HSE06": 1.69, "r²SCAN+rVV10": 2.06, "rev-vdW-DF2": 1.71}, "on the two limits": "They are lower bounds, since a guest's own compounds with the host's elements may form first, which can raise them by several eV.", "In-rich, with Ag from fcc Ag": {"HSE06": 1.69, "r²SCAN+rVV10": 2.06, "rev-vdW-DF2": 1.71}, "Se-rich, with Ag from fcc Ag": {"HSE06": 0.4, "r²SCAN+rVV10": 0.86, "rev-vdW-DF2": 0.82}}, "charge_with_the_Fermi_level_at_mid_gap": {"HSE06": "0", "screened hybrid": "0", "r²SCAN+rVV10": "0", "rev-vdW-DF2": "0"}, "charges_stable_within_the_gap": {"HSE06": [0, -1, -2], "screened hybrid": [1, 0, -1, -2]}, "charge_transition_levels": [{"transition": "(+2/+1)", "from_the_vacuum_eV": {"HSE06": -6.65, "screened hybrid": -6.85, "r²SCAN+rVV10": -6.96, "rev-vdW-DF2": -6.94, "r²SCAN+rVV10 with spin–orbit coupling": -6.97}, "above_the_valence_band_eV": {"HSE06": -0.22, "screened hybrid": 0.1, "r²SCAN+rVV10": -0.69, "rev-vdW-DF2": -0.78, "r²SCAN+rVV10 with spin–orbit coupling": -0.73}, "below_the_conduction_band_eV": {"HSE06": 2.49, "screened hybrid": 3.08, "r²SCAN+rVV10": 2.76, "rev-vdW-DF2": 2.24, "r²SCAN+rVV10 with spin–orbit coupling": 2.77}, "notes_on_the_results": {"caution": ["In HSE06 and the screened hybrid the perfect sheet's own level for trapped holes is deeper than this one or within 0.2 eV of it, so in this step the defect holds them little better, if at all."]}}, {"transition": "(+1/0)", "from_the_vacuum_eV": {"HSE06": -6.6, "screened hybrid": -6.66, "r²SCAN+rVV10": -6.44, "rev-vdW-DF2": -6.36, "r²SCAN+rVV10 with spin–orbit coupling": -6.42}, "above_the_valence_band_eV": {"HSE06": -0.16, "screened hybrid": 0.29, "r²SCAN+rVV10": -0.17, "rev-vdW-DF2": -0.2, "r²SCAN+rVV10 with spin–orbit coupling": -0.18}, "below_the_conduction_band_eV": {"HSE06": 2.43, "screened hybrid": 2.89, "r²SCAN+rVV10": 2.24, "rev-vdW-DF2": 1.66, "r²SCAN+rVV10 with spin–orbit coupling": 2.23}, "notes_on_the_results": {"caution": ["In HSE06 and the screened hybrid the perfect sheet's own level for trapped holes is deeper than this one or within 0.2 eV of it, so in this step the defect holds them little better, if at all."]}}, {"transition": "(0/-1)", "from_the_vacuum_eV": {"HSE06": -4.73, "screened hybrid": -4.92, "r²SCAN+rVV10": -4.91, "rev-vdW-DF2": -4.93, "r²SCAN+rVV10 with spin–orbit coupling": -4.91}, "above_the_valence_band_eV": {"HSE06": 1.71, "screened hybrid": 2.02, "r²SCAN+rVV10": 1.36, "rev-vdW-DF2": 1.22, "r²SCAN+rVV10 with spin–orbit coupling": 1.33}, "below_the_conduction_band_eV": {"HSE06": 0.56, "screened hybrid": 1.16, "r²SCAN+rVV10": 0.71, "rev-vdW-DF2": 0.24, "r²SCAN+rVV10 with spin–orbit coupling": 0.72}}, {"transition": "(-1/-2)", "from_the_vacuum_eV": {"HSE06": -4.19, "screened hybrid": -4.22, "r²SCAN+rVV10": -4.19, "rev-vdW-DF2": -4.28, "r²SCAN+rVV10 with spin–orbit coupling": -4.18}, "above_the_valence_band_eV": {"HSE06": 2.25, "screened hybrid": 2.73, "r²SCAN+rVV10": 2.08, "rev-vdW-DF2": 1.88, "r²SCAN+rVV10 with spin–orbit coupling": 2.06}, "below_the_conduction_band_eV": {"HSE06": 0.02, "screened hybrid": 0.45, "r²SCAN+rVV10": -0.01, "rev-vdW-DF2": -0.42, "r²SCAN+rVV10 with spin–orbit coupling": -0.01}}], "agreement_of_the_methods": "HSE06, r²SCAN+rVV10 and rev-vdW-DF2 agree on the sign of the formation energy from the elements, and span 0.37 eV, or 18% of the largest. HSE06, screened hybrid, r²SCAN+rVV10 and rev-vdW-DF2 agree on its charge at mid-gap. From the vacuum, the 4 functionals' (+2/+1) levels span 0.31 eV, or 14% of HSE06's gap. From the vacuum, the 4 functionals' (+1/0) levels span 0.30 eV, or 13% of HSE06's gap. From the vacuum, the 4 functionals' (0/-1) levels span 0.20 eV, or 9% of HSE06's gap. From the vacuum, the 4 functionals' (-1/-2) levels span 0.09 eV, or 4% of HSE06's gap.", "states": [{"charge": 2, "method": "HSE06", "net_spin_μB": 0, "structure": "One In lies 1.09 Å outwards and 0.36 Å sideways from a site of In, with 3 Se at 2.50, 2.52 and 2.57 Å. From it, that site's other neighbours are 1 In at 3.86 Å. One Se lies 1.32 Å inwards and 0.52 Å sideways from a site of Se, with 4 In at 2.57, 2.71, 2.90 and 2.94 Å. One Se lies 1.71 Å inwards and 0.57 Å sideways from a site of Se, with 3 In at 2.64, 2.70 and 2.87 Å and 1 Ag at 2.71 Å. One Ag lies 0.93 Å outwards and 0.41 Å sideways from a site of In, with 3 Se at 2.53 (×2) and 2.71 Å. From it, that site's other neighbours are 1 In at 3.98 Å. The sheet bends by 0.6 Å across the cell.", "Bader_charges_e": ["In +1.11", "Se -0.87", "Se -0.81", "Ag +0.27"], "one_electron_levels_in_the_gap_eV": {"HSE06": ["1.76: empty, 51% on Se, 49% on In", "2.01: empty, 52% on Se, 46% on In", "2.20: empty, 55% on In, 45% on Se"], "r²SCAN+rVV10 with spin–orbit coupling": ["1.39 (×2): empty", "1.64 (×2): empty", "1.86 (×2): empty", "2.02 (×2): empty"]}, "charge_correction_eV": 2.78, "nearest_atoms": ["In -1.52 -0.71 -2.65", "Se -1.50 1.45 -1.26", "Se 0.99 -1.13 0.86", "Ag 2.90 -0.07 2.47", "Se -3.78 -1.66 -3.11", "Se 0.70 -1.74 -3.25", "Se 2.66 2.29 3.33", "Se 4.78 -1.71 2.90", "In -1.32 0.13 1.10", "In 2.26 -0.53 -1.44", "In 0.66 -3.98 0.83", "In -3.77 3.24 -1.07", "In 0.77 3.26 -0.79", "In 4.61 3.17 1.82", "Se -3.18 -1.40 2.05", "In 6.66 -0.38 1.69", "Se -1.34 -4.85 2.28", "Se 0.54 5.32 -2.38", "Se 2.47 -4.94 2.45", "Se -3.41 5.38 -2.52", "Se 2.49 1.92 -2.23", "In -3.50 -4.05 -1.81", "Se -5.46 2.07 -2.68", "In -3.54 3.28 1.72", "In 0.73 3.33 2.00", "In 4.67 -3.85 1.44", "Se -1.45 2.03 2.84", "In 0.58 -4.15 -1.95"]}, {"charge": 1, "method": "HSE06", "net_spin_μB": 1, "structure": "One Se lies 1.51 Å inwards and 0.68 Å sideways from a site of Se, with 1 Ag at 2.67 Å and 3 In at 2.73 (×2) and 2.84 Å. One Ag lies 1.07 Å outwards and 0.55 Å sideways from a site of In, with 3 Se at 2.50 (×2) and 2.67 Å. From it, that site's other neighbours are 1 In at 4.04 Å. Those two sites are 2.64 Å apart. The sheet bends by 0.4 Å across the cell.", "largest_moments_μB": ["Se 0.13", "Se 0.13", "In 0.10", "In 0.10", "Se 0.08", "Se 0.07", "Ag 0.07"], "Bader_charges_e": ["Se -0.76", "Ag +0.29"], "one_electron_levels_in_the_gap_eV": {"HSE06": ["0.32: down, empty, 62% on Se, 31% on In, 7% on Ag"], "r²SCAN+rVV10 with spin–orbit coupling": ["0.10: empty", "1.98 (×2): empty"]}, "charge_correction_eV": 0.68, "nearest_atoms": ["Se -0.69 -0.40 1.09", "Ag 1.21 0.72 2.60", "Se 3.00 -0.99 2.98", "Se 0.70 3.12 3.08", "In 0.41 0.21 -1.33", "In -3.25 0.55 1.03", "In -1.15 -3.20 0.96", "In 2.77 3.98 1.73", "In 4.82 0.39 1.70", "Se -3.17 -4.10 2.42", "Se -5.13 -0.72 2.35", "Se 0.65 -4.22 2.55", "Se -3.31 2.68 2.52", "In -3.39 0.38 -1.84"], "next_states_found": [{"higher_by_eV": {"HSE06": 0.3}, "net_spin_μB": 1, "structure": "One In lies 1.90 Å outwards and 0.09 Å sideways from a site of In, with 3 Se at 2.64, 2.67 and 2.77 Å. From it, that site's other neighbours are 1 In at 4.45 Å. One Se lies 1.24 Å inwards and 0.49 Å sideways from a site of Se, with 4 In at 2.68, 2.77, 2.79 and 2.81 Å. One Se lies 1.73 Å inwards and 0.58 Å sideways from a site of Se, with 3 In at 2.65, 2.70 and 2.87 Å and 1 Ag at 2.67 Å. One Ag lies 0.91 Å outwards and 0.37 Å sideways from a site of In, with 3 Se at 2.54 (×2) and 2.67 Å. From it, that site's other neighbours are 1 In at 4.04 Å. The sheet bends by 0.6 Å across the cell."}]}, {"charge": 0, "method": "HSE06", "net_spin_μB": 0, "structure": "One Se lies 1.44 Å inwards and 0.62 Å sideways from a site of Se, with 3 In at 2.69 and 2.76 (×2) Å and 1 Ag at 2.70 Å. One Ag lies 1.09 Å outwards and 0.56 Å sideways from a site of In, with 3 Se at 2.52 (×2) and 2.70 Å. From it, that site's other neighbours are 1 In at 3.99 Å. Those two sites are 2.65 Å apart. The sheet bends by 0.4 Å across the cell.", "Bader_charges_e": ["Se -0.82", "Ag +0.27"], "one_electron_levels_in_the_gap_eV": {"HSE06": ["0.04: filled, 66% on Se, 34% on In", "0.07: filled, 64% on Se, 28% on In, 8% on Ag"], "r²SCAN+rVV10 with spin–orbit coupling": ["0.03 (×2): filled", "0.17 (×2): filled"]}, "nearest_atoms": ["Se -0.73 -0.42 1.19", "Ag 1.24 0.72 2.66", "Se 0.69 3.13 3.09", "Se 3.06 -0.97 3.09", "In 0.35 0.20 -1.20", "In -3.30 0.57 0.99", "In -1.15 -3.14 0.99", "In 2.75 3.98 1.76", "In 4.82 0.40 1.76", "Se -3.18 -4.08 2.42", "Se -5.13 -0.71 2.42", "Se -3.31 2.66 2.59", "Se 0.65 -4.20 2.59", "In -1.24 3.97 1.57", "In 2.82 -3.06 1.57"], "next_states_found": [{"higher_by_eV": {"HSE06": 0.24}, "net_spin_μB": 0, "structure": "One Ag lies 1.00 Å outwards from a site of In, with 3 Se at 2.56 Å. From it, that site's other neighbours are 1 In at 4.72 Å."}]}, {"charge": -1, "method": "HSE06", "net_spin_μB": 1, "structure": "One Ag lies 0.15 Å outwards from a site of In, with 3 Se at 2.64 Å and 1 In at 2.81 Å.", "largest_moments_μB": ["In 0.30", "Ag 0.16", "Se 0.11", "Se 0.11", "Se 0.11", "Se 0.06", "Se 0.06"], "Bader_charges_e": ["Ag +0.13"], "one_electron_levels_in_the_gap_eV": {"HSE06": ["0.10 (×2): up, filled, 66% on Se, 33% on In", "0.68: up, filled, 56% on Se, 30% on In, 14% on Ag", "0.02 (×3): down, filled, 66% on Se, 31% on In", "0.14 (×2): down, filled, 67% on Se, 29% on In", "1.62: down, empty, 49% on Se, 35% on In, 17% on Ag"], "r²SCAN+rVV10 with spin–orbit coupling": ["0.07 (×4): filled", "0.17 (×2): filled", "0.23 (×2): filled", "0.69: filled", "1.17: empty"]}, "charge_correction_eV": 0.68, "nearest_atoms": ["Ag 0.00 0.00 1.63", "In 0.00 0.00 -1.18", "Se 0.00 2.41 2.70", "Se 2.09 -1.21 2.70", "Se -2.09 -1.21 2.70", "In 2.03 -3.48 1.47", "In -2.03 -3.48 1.47", "In -1.99 3.50 1.48", "In 4.03 -0.03 1.48", "In 1.99 3.50 1.48", "In -4.03 -0.03 1.47"]}, {"charge": -2, "method": "HSE06", "net_spin_μB": 0, "structure": "One Ag lies 0.12 Å outwards from a site of In, with 1 In at 2.69 Å and 3 Se at 2.72 Å.", "Bader_charges_e": ["Ag +0.09"], "one_electron_levels_in_the_gap_eV": {"HSE06": ["0.06 (×2): filled, 64% on Se, 35% on In", "0.12: filled, 63% on Se, 36% on In", "0.16 (×2): filled, 67% on Se, 28% on In, 5% on Ag", "0.29 (×2): filled, 70% on Se, 18% on In, 12% on Ag", "0.97: filled, 52% on Se, 31% on In, 17% on Ag"], "r²SCAN+rVV10 with spin–orbit coupling": ["0.06 (×4): filled", "0.10 (×2): filled", "0.18 (×4): filled", "0.47 (×2): filled", "0.51 (×2): filled", "0.98 (×2): filled"]}, "charge_correction_eV": 2.74, "nearest_atoms": ["Ag 0.00 0.00 1.59", "In 0.00 0.01 -1.10", "Se 0.00 2.41 2.83", "Se -2.09 -1.20 2.84", "Se 2.09 -1.20 2.85", "In 2.01 -3.37 1.47", "In -2.01 -3.37 1.46", "In 1.92 3.43 1.46", "In -1.92 3.43 1.45", "In 3.93 -0.05 1.46", "In -3.93 -0.05 1.46"]}], "lowest_neutral_shapes_of_the_search": [{"method": "r²SCAN+rVV10, roughly, in the small cell", "above_the_lowest_eV": 0.0, "net_spin_μB": 0, "structure": "One Se lies 1.45 Å inwards and 0.67 Å sideways from a site of Se, with 1 Ag at 2.61 Å and 3 In at 2.71 and 2.75 (×2) Å. One Ag lies 0.91 Å outwards and 0.69 Å sideways from a site of In, with 3 Se at 2.49 (×2) and 2.61 Å. From it, that site's other neighbours are 1 In at 3.86 Å. Those two sites are 2.64 Å apart. The sheet bends by 0.1 Å across the cell."}, {"method": "r²SCAN+rVV10, roughly, in the small cell", "above_the_lowest_eV": 0.08, "net_spin_μB": 0, "structure": "One Ag lies 0.09 Å outwards and 0.05 Å sideways from a site of In, with 3 Se at 2.51 and 2.55 (×2) Å and 1 In at 2.74 Å."}, {"method": "r²SCAN+rVV10, roughly, in the small cell", "above_the_lowest_eV": 0.69, "net_spin_μB": 2, "structure": "One Ag lies 0.05 Å outwards and 0.07 Å sideways from a site of In, with 3 Se at 2.58 and 2.62 (×2) Å and 1 In at 2.74 Å."}], "run_times": ["r²SCAN+rVV10 single point in our DFT code (36 atoms): 12 s on 4 vCPUs (AMD EPYC).", "r²SCAN+rVV10 rough relaxations of the search, up to eight in turn, in our DFT code, 16 runs (36 atoms): 51 to 1,048 s each on 4 vCPUs (AMD EPYC, Intel Xeon).", "relaxations with a learned potential, and not DFT (36 atoms): 8 s on one shared H100.", "relaxations with the learned potential PET-MAD, and not DFT (36 atoms): 82 s on 16 vCPUs (AMD EPYC).", "r²SCAN+rVV10 single point in our DFT code, 7 runs (144 atoms): 79 to 179 s each on 16 vCPUs (AMD EPYC, Intel Xeon).", "r²SCAN+rVV10 relaxation in our DFT code, 8 runs (144 atoms): 175 to 669 s each on 16 vCPUs (AMD EPYC, Intel Xeon).", "HSE06 single point in our DFT code (144 atoms): 15 s on one H200.", "HSE06 relaxation in our DFT code, 4 runs (144 atoms): 322 to 2,334 s each on 16 vCPUs (AMD EPYC, Intel Xeon).", "HSE06 relaxation in our DFT code, 12 runs (144 atoms): 14 to 31 s each on one H200.", "HSE06 search for a lower electronic state in our DFT code (144 atoms): 2,024 s on 32 vCPUs (Intel Xeon).", "r²SCAN+rVV10 search for a lower electronic state in our DFT code, 5 runs (144 atoms): 272 to 773 s each on 16 vCPUs (AMD EPYC, Intel Xeon).", "screened hybrid single point in our DFT code (144 atoms): 53 s on one H200.", "screened hybrid single point with a search for a lower electronic state in our DFT code (144 atoms): 4,096 s on 32 vCPUs (Intel Xeon).", "rev-vdW-DF2 single point in our DFT code (144 atoms): 48 s on 16 vCPUs (AMD EPYC).", "rev-vdW-DF2 relaxation with a search for a lower electronic state in our DFT code, 5 runs (144 atoms): 171 to 395 s each on 16 vCPUs (AMD EPYC, Intel Xeon).", "r²SCAN+rVV10 spin–orbit single point in our DFT code (144 atoms): 18 s on one H200.", "r²SCAN+rVV10 spin–orbit single point with a search for a lower electronic state in our DFT code (144 atoms): 450 s on 32 vCPUs (AMD EPYC).", "HSE06 search for a lower electronic state in our DFT code, 4 runs (144 atoms): 46 to 56 s each on one H200.", "screened hybrid single point with a search for a lower electronic state in our DFT code, 4 runs (144 atoms): 74 to 187 s each on one H200.", "r²SCAN+rVV10 spin–orbit single point with a search for a lower electronic state in our DFT code, 4 runs (144 atoms): 25 to 52 s each on one H200."]}